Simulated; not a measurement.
{"formula": "Sr2CrPt4Ga3", "space_group": "P-4m2", "property": "plasma frequency and Fermi velocity", "method": {"name": "r²SCAN", "program": "The DFT code and BoltzTraP2 26.3.1", "known_error": "In our tests on 28 metals, its plasma frequencies missed the measured ones by 13% in the median and were mostly too high, most of all in the magnets Fe and FeSn, at 1.7 and 2.6 times the measured."}, "notes": ["BoltzTraP2 interpolated the bands from 918 irreducible k-points. The sums over the Fermi surface are at 300 K, without spin–orbit coupling. The plasma frequency is Drude's, unscreened. All electrons are taken to have one mean free path λ, which isn't calculated. Correlations that make electrons heavier are left out.", "These are the figures of the magnetic order that is given, and can change much with that order.", "The remaining notes are on the crystal's structure and ground state.", "r²SCAN puts the magnetic metals Cr, Fe and Co too low in energy beside many of their compounds, so one that has been made can seem unstable, most of all where that element is among its competing phases.", "r²SCAN can give a metal moments that are too large, or that the real one lacks, and can choose the wrong order."], "values": {"plasma_frequency_eV": 2.57, "rms_fermi_velocity_1e5_m_per_s": 3.17, "resistivity_times_mean_free_path_1e-16_ohm_m2": 26.2, "lowest_plasma_frequency_eV": 2.47, "highest_plasma_frequency_eV": 2.62, "resistivity_times_mean_free_path_along_best_axis_1e-16_ohm_m2": 23.7, "resistivity_times_mean_free_path_along_worst_axis_1e-16_ohm_m2": 33.3}, "structure": {"cell": {"a": 4.238, "c": 10.896}, "sites": [["Sr", "2g", 0, 0.5, 0.2509], ["Cr", "1a", 0, 0, 0], ["Pt", "1c", 0.5, 0.5, 0.5], ["Pt", "1d", 0, 0, 0.5], ["Pt", "2g", 0, 0.5, 0.8621], ["Ga", "1b", 0.5, 0.5, 0], ["Ga", "2g", 0, 0.5, 0.6295]], "relaxed_in": "r²SCAN", "starting_structure": "a calculated one from the Alexandria database"}, "ground_state": {"method": "r²SCAN", "program": "dft", "energy_above_hull_meV_per_atom": 26, "magnetic_order": "antiferromagnetic"}, "notes_on_the_results": {"notes": ["The plasma frequency is 2.62 eV in the ab plane and 2.47 along c, with a root mean square of 2.57. On their own k-mesh, these sums have 0.49 states per eV and atom at the Fermi level.", "The resistivity times λ is 23.7 × 10⁻¹⁶ Ω m² in the ab plane and 33.3 along c, with a harmonic mean of 26.2."]}, "run_times": {"this_property": ["r²SCAN single point with band energies, 11 runs (20 atoms, 216 k-points, spin-polarised): from 45 s (bands at 30 k-points) to 5.3 min (bands at 320 k-points) on 16 vCPUs (AMD EPYC), summing to 36 min.", "BoltzTraP2, band interpolation and Boltzmann transport, 5 runs (20 atoms, 18 bands): from 4 s (30 irreducible k-points) to 11 s (918 irreducible k-points) on 4 vCPUs, summing to 29 s.", "Together these used 9.5 vCPU-hours."]}}